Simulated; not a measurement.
{"formula": "MgMn4O4F6", "space_group": "P1", "property": "orbital make-up of the electronic states", "method": {"name": "r²SCAN+U (U = 1.7 eV on Mn), with Löwdin's projections of the states", "program": "our DFT code", "known_error": "In our tests on eleven compounds of Cr to Ni, VASP's U, which acts on other orbitals than our DFT code's, gave the d states 1 to 9 points more of the valence edge, in one made the lowest empty state another band's, and moved the d states' centre up by up to 0.4 eV and the anion's p down by up to 0.6 in the five where those were compared, while another choice of orbitals often changes a share by 10 to 60% of itself."}, "notes": ["Our DFT code projects the states on free atoms' orbitals, made orthogonal by Löwdin's method, and our own script averages over energy, so counts and shares are approximate.", "A shell's centre is the mean energy of the middle 80% of its filled states, over all its element's atoms, and its marks are the means around their 10% and 90% points. Its count includes its share of the bonds, so a formally empty shell has one too.", "What a shell has below the lowest energy that is counted, as in the 2s bands of N, O and F, is left out, so its count can be short.", "Energies are from the valence-band top, and states are counted down to −12 eV. A shell may have gaps between its marks, so its centre is a mean and needn't be a level. Weight in a distant band can pull a mark far out, and the centre too.", "The U lowers the filled states of the shell that it acts on and raises the empty ones, so these figures depend on its size.", "The shares of the highest filled and the lowest empty state are means over any states that are degenerate with them. Those within 0.3 eV can differ, since a flatter band nearby can outweigh that state.", "The rest of the states lies in shells that aren't named, such as most elements' outer s, or in no orbital, as between the atoms. Most metals' empty p shells aren't projected on, so their neighbours' counts and shares take in part of that weight.", "The remaining notes are on the crystal's structure and ground state.", "In our tests on five chlorides and bromides, the gap in r²SCAN with a U was up to 1.5 eV too narrow. We have tested no fluoride, whose gap may be several eV too narrow.", "r²SCAN+U can choose the wrong magnetic order, or give one to a crystal that really has none."], "caution": "The crystal's structure or ground state is in some doubt; see the notes after the results.", "structure": {"cell": {"a": 4.977, "b": 5.905, "c": 6.784, "alpha": 72.93, "beta": 89.76, "gamma": 65.77}, "sites": [["Mg", "1a", 0, 0, 0], ["Mn", "1a", 0.2578, 0.4744, 0.9819], ["Mn", "1a", 0.3041, 0.4803, 0.4841], ["Mn", "1a", 0.6622, 0.6992, 0.2426], ["Mn", "1a", 0.6842, 0.7319, 0.7242], ["O", "1a", 0.0923, 0.5078, 0.7215], ["O", "1a", 0.4051, 0.5473, 0.2059], ["O", "1a", 0.5215, 0.6772, 0.5013], ["O", "1a", 0.8516, 0.7154, 0.9873], ["F", "1a", 0.0512, 0.3588, 0.3924], ["F", "1a", 0.2827, 0.8577, 0.8132], ["F", "1a", 0.2929, 0.0941, 0.0959], ["F", "1a", 0.622, 0.1072, 0.6168], ["F", "1a", 0.6622, 0.3347, 0.9146], ["F", "1a", 0.8779, 0.8903, 0.2832]], "relaxed_in": "r²SCAN+U (U = 1.7 eV on Mn)", "starting_structure": "a calculated one from the Materials Project"}, "values": {"filled_shells": {"Mn 3d": {"electrons_per_atom": 4.9, "centre_eV": -3.13, "lower_mark_eV": -5.6, "upper_mark_eV": -0.5}, "O 2p": {"electrons_per_atom": 5.1, "centre_eV": -3.01, "lower_mark_eV": -5.6, "upper_mark_eV": -0.7}, "F 2p": {"electrons_per_atom": 5.7, "centre_eV": -3.85, "lower_mark_eV": -5.6, "upper_mark_eV": -1.8}}, "shares_within_0.3_eV_of_the_valence_band_top_percent": {"Mn 3d": 51, "F 2p": 24, "O 2p": 22, "the rest": 4}, "shares_within_0.3_eV_of_the_conduction_band_bottom_percent": {"Mn 3d": 63, "O 2p": 24, "F 2p": 6, "the rest": 7}, "shares_of_the_highest_filled_state_percent": {"Mn 3d": 51, "F 2p": 27, "O 2p": 19, "the rest": 3}, "shares_of_the_lowest_empty_state_percent": {"Mn 3d": 66, "O 2p": 22, "F 2p": 4, "the rest": 8}}, "ground_state": {"method": "r²SCAN+U", "program": "our DFT code", "energy_above_hull_meV_per_atom": 75, "magnetic_order": "ferrimagnetic"}, "notes_on_the_results": {"notes": ["The remaining notes are on the crystal's structure and ground state.", "Learned potentials relaxed some other structures of this formula and put them higher, and DFT didn't calculate them, so one may still be lower.", "Its opposed Mn moments are equal, as in an antiferromagnet, and it counts as ferrimagnetic only because no symmetry relates their sites.", "The electrons with a U may settle in several states, and this is the lowest that a search found in this cell."]}, "run_times": {"this_property": ["Our DFT code, r²SCAN+U single point with density of states (15 atoms, 120 k-points, 1,287-point k-mesh for the density of states, spin-polarised): 3.4 min on 16 vCPUs (AMD EPYC)."]}}